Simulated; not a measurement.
{"material": "amorphous In₆₀Ge₂₆Sn₁₄ oxide", "family": "amorphous oxide semiconductors", "design": {"base": "In", "second": "Ge", "second_percent": 26, "third": "Sn", "third_percent": 14, "fourth": null, "fourth_percent": 0}, "nominal_atomic_percent": {"Ge": 9.63, "In": 22.22, "O": 62.96, "Sn": 5.19}, "method": "One cell of this glass, which learned potentials quenched from the melt and DFT then relaxed. One cell's values scatter about the glass's. Springs kept the hot anions from pairing. So fast a quench leaves more disorder than a real glass has, and the composition may really crystallise or unmix. VASP then calculated the cells in r²SCAN+rVV10 at one k-point, without spin. A cell counts as relaxed if no force is over 0.15 eV/Å. A learned potential proposes how the ions follow a strain or a field, and directions in which it slides are pinned. That can leave one cell's modulus a fifth too high. The moduli are Voigt's averages, an upper bound. Neighbours are counted within 1.32 times the cation's usual distance to its three nearest anions, and their means are over the cations. The mean bond length averages each kind of bond's median. The formation energy is from the elements' crystals and molecules, whose runs had their own cutoff and k-meshes, with no correction. The electrons' responses are plain r²SCAN's. The spectrum is of independent electrons on a finer mesh, with the empty bands raised by HSE06's shift. Tauc's line is fitted where α is 30,000 to 200,000 per cm, and no gap is given where it ends well below the cells' lowest transitions. The index is at 633 nm, from ε∞ in a finite field, with that spectrum's dispersion.", "check_against_measurements": {"summary": "Against measurements on dense films and bulk glasses of oxides and oxynitrides, this method's mean error, and its root-mean-square error in a change, were: density 1% low and 5% (45 cases); Young's modulus 18% low and 21% (29 cases); index 1% high and 3% (34 cases); dielectric constant κ 3% low and 37% (76 cases); Tauc gap 13% low and 23% (31 cases, and 1 with no value). Over amorphous materials of all sorts, they were 1% high and 2% for 50 bond lengths, and 1% high and 13% for 53 coordination numbers. No formation energy or thermal conductivity was compared.", "properties": {"density": {"bar": "met", "least_change_taken_as_resolved": "12%"}, "Young's modulus": {"bar": "missed, with an error in a change of 21% (23% among films), against a bar of 11% and 64% for predicting no change", "least_change_taken_as_resolved": "26%"}, "refractive index": {"bar": "missed, with an error in a change of 4.1% among films, against a bar of 3.5% and 19% for predicting no change", "least_change_taken_as_resolved": "7%"}, "dielectric constant κ": {"bar": "missed, with an error in a change of 37% (45% among films), against a bar of 15% and 90% for predicting no change", "least_change_taken_as_resolved": "57%"}, "mean bond length": {"bar": "missed, with an error in a change of 2.7% among films, against a bar of 2% and 22% for predicting no change", "least_change_taken_as_resolved": "4%"}, "mean coordination number": {"bar": "missed, with an error in a change of 13% (15% among films), against a bar of 10% and 69% for predicting no change", "least_change_taken_as_resolved": "17%"}}}, "atoms_in_the_cell": {"Ge": 9, "In": 22, "O": 61, "Sn": 5}, "density_g_per_cm3": 6.332, "youngs_modulus_gpa": 106.704, "mean_coordination": 5.361, "mean_bond_length_angstrom": 2.063, "formation_energy_ev_per_atom": -1.787, "bulk_modulus_gpa": 112.508, "shear_modulus_gpa": 39.758, "failures": [], "structure_from_the_learned_potential": {"cubic_cell_side_angstrom": 10.783, "positions_angstrom": {"Ge": [[8.213, 4.956, 1.51], [6.617, 0.245, 10.501], [0.169, 1.18, 6.251], [1.608, 9.295, 7.764], [3.604, 3.376, 9.578], [5.908, 5.172, 3.084], [1.215, 8.143, 4.497], [8.949, 5.375, 9.419], [9.998, 7.073, 6.847]], "In": [[0.474, 3.557, 8.663], [6.98, 7.488, 7.604], [7.503, 10.267, 2.783], [3.477, 0.473, 6.304], [1.269, 1.572, 3.135], [1.643, 6.323, 10.104], [3.395, 3.808, 2.129], [7.249, 0.177, 6.576], [8.959, 2.618, 3.738], [4.222, 9.038, 9.691], [3.786, 10.664, 2.339], [3.415, 6.94, 7.059], [6.912, 2.903, 9.543], [10.746, 9.088, 1.534], [5.432, 1.806, 4.428], [7.922, 8.117, 0.271], [9.584, 10.115, 8.766], [5.43, 8.574, 4.613], [0.49, 5.012, 2.515], [8.496, 7.329, 4.054], [1.25, 4.421, 5.63], [4.794, 4.195, 6.796]], "O": [[0.4, 5.767, 6.99], [1.004, 2.663, 6.83], [4.018, 8.639, 3.026], [2.295, 7.752, 8.684], [9.642, 3.8, 5.333], [3.145, 5.193, 6.032], [2.351, 4.513, 9.036], [9.4, 5.781, 2.671], [5.709, 10.398, 9.176], [6.629, 4.573, 6.033], [4.203, 2.363, 5.994], [7.438, 9.23, 4.569], [6.346, 7.651, 9.694], [1.426, 7.765, 0.891], [0.952, 10.31, 9.161], [2.053, 5.254, 1.211], [10.568, 1.254, 4.549], [4.736, 5.896, 8.341], [5.066, 3.59, 3.388], [1.69, 6.688, 3.57], [3.172, 10.169, 0.402], [10.412, 7.621, 5.044], [8.364, 0.758, 10.108], [8.514, 3.578, 0.348], [2.842, 1.842, 9.336], [1.413, 10.741, 6.484], [3.959, 7.19, 0.12], [6.04, 1.783, 0.24], [6.672, 9.705, 0.896], [2.653, 1.887, 1.506], [7.517, 4.115, 2.96], [2.224, 8.343, 5.937], [8.715, 6.19, 0.262], [8.571, 1.137, 2.292], [5.359, 10.598, 5.627], [7.102, 4.982, 9.352], [0.2, 2.066, 10.088], [1.719, 3.727, 3.709], [7.203, 2.023, 7.688], [4.215, 5.737, 2.714], [0.36, 0.399, 1.293], [4.383, 4.188, 0.176], [9.651, 9.023, 10.516], [5.666, 0.473, 2.886], [9.146, 3.921, 8.276], [9.541, 0.809, 7.17], [7.504, 1.823, 5.093], [1.074, 9.409, 3.323], [8.376, 6.838, 6.111], [6.473, 6.659, 3.862], [10.691, 5.166, 9.894], [6.473, 5.608, 1.317], [5.005, 3.201, 8.596], [8.801, 8.553, 2.288], [10.704, 8.621, 7.51], [3.017, 0.792, 4.062], [5.252, 7.761, 6.471], [8.975, 6.865, 8.468], [10.464, 2.992, 2.202], [7.899, 9.401, 7.709], [3.335, 9.84, 7.89]], "Sn": [[1.778, 0.771, 10.594], [9.577, 1.819, 0.712], [8.099, 3.408, 6.547], [3.019, 7.157, 2.015], [5.433, 5.886, 10.229]]}}, "structure_relaxed_by_dft": {"cubic_cell_side_angstrom": 10.759, "positions_angstrom": {"Ge": [[8.191, 4.958, 1.514], [6.598, 0.266, 10.5], [0.167, 1.171, 6.233], [1.609, 9.262, 7.758], [3.604, 3.357, 9.55], [5.891, 5.163, 3.096], [1.211, 8.139, 4.488], [8.93, 5.358, 9.412], [9.98, 7.048, 6.848]], "In": [[0.475, 3.557, 8.628], [6.96, 7.45, 7.585], [7.508, 10.247, 2.801], [3.463, 0.486, 6.321], [1.27, 1.557, 3.126], [1.634, 6.305, 10.081], [3.392, 3.791, 2.12], [7.23, 0.162, 6.561], [8.936, 2.614, 3.717], [4.259, 9.018, 9.668], [3.783, 10.638, 2.326], [3.404, 6.921, 7.037], [6.908, 2.891, 9.514], [10.712, 9.072, 1.531], [5.414, 1.799, 4.422], [7.887, 8.104, 0.279], [9.555, 10.088, 8.741], [5.413, 8.582, 4.611], [0.49, 5.004, 2.492], [8.475, 7.312, 4.067], [1.246, 4.415, 5.6], [4.78, 4.19, 6.774]], "O": [[0.41, 5.736, 6.993], [1.014, 2.653, 6.801], [4.0, 8.622, 3.021], [2.271, 7.715, 8.653], [9.634, 3.792, 5.311], [3.135, 5.184, 5.995], [2.356, 4.501, 9.004], [9.383, 5.779, 2.68], [5.718, 10.405, 9.147], [6.604, 4.549, 5.966], [4.179, 2.367, 5.985], [7.438, 9.227, 4.602], [6.308, 7.651, 9.674], [1.408, 7.745, 0.897], [0.948, 10.283, 9.148], [2.054, 5.235, 1.195], [10.532, 1.24, 4.529], [4.734, 5.884, 8.315], [5.055, 3.568, 3.378], [1.676, 6.675, 3.561], [3.182, 10.134, 0.389], [10.387, 7.611, 5.047], [8.341, 0.782, 10.088], [8.496, 3.582, 0.341], [2.848, 1.82, 9.293], [1.41, 10.706, 6.474], [3.947, 7.174, 0.124], [5.995, 1.805, 0.254], [6.639, 9.69, 0.91], [2.656, 1.871, 1.485], [7.501, 4.111, 2.966], [2.233, 8.33, 5.921], [8.694, 6.194, 0.27], [8.545, 1.142, 2.263], [5.333, 10.577, 5.637], [7.085, 4.981, 9.327], [0.216, 2.068, 10.054], [1.72, 3.709, 3.686], [7.187, 2.018, 7.656], [4.199, 5.728, 2.723], [0.365, 0.402, 1.289], [4.376, 4.175, 0.177], [9.608, 9.027, 10.503], [5.66, 0.447, 2.898], [9.125, 3.915, 8.245], [9.517, 0.809, 7.162], [7.495, 1.8, 5.067], [1.06, 9.414, 3.317], [8.356, 6.768, 6.107], [6.454, 6.674, 3.844], [10.668, 5.137, 9.902], [6.452, 5.605, 1.318], [5.01, 3.188, 8.568], [8.773, 8.533, 2.296], [10.676, 8.607, 7.494], [3.013, 0.782, 4.056], [5.239, 7.736, 6.451], [8.97, 6.855, 8.467], [10.444, 2.992, 2.185], [7.879, 9.358, 7.686], [3.344, 9.812, 7.889]], "Sn": [[1.787, 0.759, 10.562], [9.571, 1.826, 0.696], [8.081, 3.405, 6.518], [3.013, 7.143, 2.008], [5.415, 5.87, 10.212]]}}, "run_times": ["melt and quench on the learned potential PET-MAD-S 1.6 (with VASP's single points, to correct its pressure), 6 runs (97 to 100 atoms): 2,291 to 4,301 s each on 16 vCPUs (AMD EPYC, Intel Xeon).", "r²SCAN+rVV10 relaxation in VASP, 6 runs (97 to 100 atoms): 768 to 5,296 s each on 16 vCPUs (AMD EPYC, Intel Xeon).", "r²SCAN response to a field in VASP, 4 runs (97 to 100 atoms): 1,230 to 3,342 s each on 16 vCPUs (AMD EPYC, Intel Xeon).", "r²SCAN+rVV10 force constants in VASP, 4 runs (97 to 100 atoms): 1,241 to 1,540 s each on 16 vCPUs (AMD EPYC, Intel Xeon).", "r²SCAN+rVV10 elastic constants in VASP, 6 runs (97 to 100 atoms): 1,959 to 4,004 s each on 16 vCPUs (AMD EPYC, Intel Xeon).", "HSE06 levels in VASP, 4 runs (97 to 100 atoms): 189 to 695 s each on 16 vCPUs (AMD EPYC, Intel Xeon).", "r²SCAN optical spectrum in VASP, 4 runs (97 to 100 atoms): 1,961 to 2,224 s each on 16 vCPUs (AMD EPYC, Intel Xeon)."]}